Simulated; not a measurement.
{"formula": "Cu2BeSnS4", "space_group": "I-42m", "property": "Seebeck coefficient against doping and temperature", "of": {"carriers": "electrons"}, "method": {"name": "Boltzmann equation at a constant relaxation time, on HSE06's bands with spin–orbit coupling, as our own script fitted them to its levels and r²SCAN's", "program": "The DFT code and BoltzTraP2 26.3.1", "known_error": "In our tests on 16 doped crystals with gaps under 1 eV in r²SCAN, it missed 66 measured coefficients by 20 μV/K in the median, and nine in ten by under 70."}, "notes": ["Each mass is that of one parabolic band with as many electrons and the same conductivity or Seebeck coefficient.", "The values without an axis are for grains of all orientations side by side.", "While one sign of carrier conducts, the coefficient depends on how the relaxation time changes with energy, and not on its length. The second set of values has scattering in proportion to the density of states, which in doped crystals missed measurements by more, nearly always falling short, and sometimes had the wrong sign.", "Doping only moves the Fermi level in the static crystal's bands, which is crude at 10²¹ per cm³. Phonon drag and polarons are left out, and whether the crystal can be so doped or so heated isn't calculated.", "The remaining notes are on the crystal's structure and ground state.", "r²SCAN puts Cu's and Ag's filled d levels too high, so such a compound's gap is typically 0.6 to 1.1 eV too narrow, and can close."], "structure": {"cell": {"a": 5.23, "c": 10.712}, "sites": [["Cu", "4d", 0, 0.5, 0.25], ["Be", "2a", 0, 0, 0], ["Sn", "2b", 0, 0, 0.5], ["S", "8i", 0.2243, 0.2243, 0.1255]], "relaxed_in": "r²SCAN", "starting_structure": "a calculated one, made by putting other elements into a structure from the Materials Project or the Crystallography Open Database and relaxing it with the learned potential PET-OMat"}, "values": {"net_doping_per_cm3": [1e+18, 1e+19, 1e+20, 1e+21], "seebeck_coefficient_microvolt_per_K": {"300 K": [-323, -149, -88, -28], "600 K": [-466, -281, -158, -57], "900 K": [-567, -377, -214, -86]}, "seebeck_coefficient_with_scattering_by_density_of_states_microvolt_per_K": {"300 K": [-266, -93, 15, -9], "600 K": [-359, -169, -26, -17], "900 K": [-432, -239, -76, -24]}, "seebeck_coefficient_by_axis_microvolt_per_K": {"a": {"300 K": [-325, -152, -94, -29], "600 K": [-474, -290, -166, -60], "900 K": [-578, -387, -222, -89]}, "c": {"300 K": [-316, -141, -57, -7], "600 K": [-430, -242, -105, -17], "900 K": [-505, -316, -149, -32]}}, "conductivity_over_relaxation_time_1e18_per_ohm_m_s": {"300 K": [0.1, 0.99, 7.4, 46], "600 K": [0.086, 0.83, 6.8, 45], "900 K": [0.07, 0.68, 6.1, 43]}, "conductivity_over_relaxation_time_by_axis_1e18_per_ohm_m_s": {"a": {"300 K": [0.12, 1.2, 9.3, 66], "600 K": [0.11, 1.0, 8.8, 64], "900 K": [0.089, 0.88, 8.0, 61]}, "c": {"300 K": [0.066, 0.6, 3.4, 7.8], "600 K": [0.047, 0.44, 2.8, 7.5], "900 K": [0.03, 0.29, 2.1, 7.0]}}, "undoped_seebeck_coefficient_microvolt_per_K": {"600 K": -425, "900 K": -280}, "undoped_seebeck_coefficient_with_scattering_by_density_of_states_microvolt_per_K": {"600 K": -924, "900 K": -605}, "undoped_seebeck_coefficient_by_axis_microvolt_per_K": {"a": {"600 K": -513, "900 K": -362}, "c": {"600 K": -114, "900 K": 58}}, "undoped_conductivity_over_relaxation_time_1e18_per_ohm_m_s": {"600 K": 6.4e-05, "900 K": 0.0055}, "undoped_conductivity_over_relaxation_time_by_axis_1e18_per_ohm_m_s": {"a": {"600 K": 7.5e-05, "900 K": 0.0066}, "c": {"600 K": 4.2e-05, "900 K": 0.0032}}, "undoped_carriers_of_each_sign_per_cm3": {"600 K": 530000000000000.0, "900 K": 5.5e+16}, "fermi_level_above_the_conduction_band_bottom_eV": {"300 K": [-0.03, 0.05, 0.2, 0.45], "600 K": [-0.13, 0.0, 0.16, 0.44], "900 K": [-0.28, -0.09, 0.11, 0.42]}, "conductivity_mass_in_electron_masses": {"300 K": [0.27, 0.29, 0.38, 0.61], "600 K": [0.33, 0.34, 0.42, 0.63], "900 K": [0.41, 0.41, 0.46, 0.66]}, "seebeck_mass_in_electron_masses": {"300 K": [0.26, 0.28, 0.67, 0.92], "600 K": [0.4, 0.44, 0.71, 0.97], "900 K": [0.6, 0.62, 0.77, 1.0]}, "highest_power_factor_over_relaxation_time_1e10_W_per_m_K2_s": {"300 K": 7.3, "600 K": 21, "900 K": 36}, "doping_at_that_power_factor_per_cm3": {"300 K": 2e+20, "600 K": 3e+20, "900 K": 4e+20}, "seebeck_coefficient_at_that_power_factor_microvolt_per_K": {"300 K": -69, "600 K": -111, "900 K": -131}, "with_a_coefficient_of_at_least_100_microvolt_per_K": {"highest_power_factor_over_relaxation_time_1e10_W_per_m_K2_s": {"300 K": 2.7}, "doping_at_that_power_factor_per_cm3": {"300 K": 3e+19}, "seebeck_coefficient_at_that_power_factor_microvolt_per_K": {"300 K": -100}}, "gap_of_these_bands_eV": 1.16}, "ground_state": {"method": "r²SCAN", "program": "dft", "energy_above_hull_meV_per_atom": 26, "magnetic_order": "none"}, "notes_on_the_results": {"notes": ["The bands are r²SCAN's, corrected by a fit to HSE06's own levels at 53 k-points. Near the edges the fit misses a point that is left out of it by about 3 meV, on average.", "The bands have a gap of 1.16 eV, against a gap of 0.33 eV in r²SCAN with spin–orbit coupling.", "Within 0.3 eV of their bottom, the conduction bands have minima at Γ (one valley) and at the zone-boundary point k = (0.5, 0.5, 0) (2 valleys, 0.17 eV higher). Here k is in the reciprocal axes of the conventional cell. Valleys with a barrier of under 15 meV between them count as one. Where two bands cross, the interpolation can make the crossing look like a valley.", "The sums count the calculated bands' states within 1.2 eV of the band edges, with BoltzTraP2's limit on the Fermi function's argument (fd._FD_XMAX) set to 60. For the second set, our script finds the mean squared velocity at each energy in bins of 0.005 meV, on up to eight randomly shifted k-meshes.", "BoltzTraP2 interpolated the bands from 186 k-points that symmetry leaves distinct, and misses further points near the edges by about 1 meV. As a check, the sums were repeated with those further points in the interpolation, with other random shifts. That changes the given tables of Seebeck coefficients and conductivities by 1% or less, with a coefficient's size taken as at least 86 μV/K and at most 500.", "The undoped values hang on the gap, and the coefficient above all on the assumption that electrons and holes have the same relaxation time. At 600 and 900 K they hold only for a perfect crystal, since a real one's defects can outnumber so few carriers. At 300 K so few carriers cross the gap that they aren't given.", "The highest power factor is sought among the dopings of 10¹⁷ to 10²¹ per cm³ that give the coefficient the carriers' own sign, and leave the Fermi level within 0.5 eV of the gap. At 300 K its coefficient is under 100 μV/K in size, so the carriers' own conduction of heat would leave a poor thermoelectric."]}, "run_times": {"this_property": ["r²SCAN+SOC single point with band energies, 4 runs (8 atoms, 147 k-points): from 12 s (bands at 41 k-points) to 25 s (bands at 106 k-points) on 16 vCPUs (AMD EPYC), summing to 66 s.", "r²SCAN+SOC single point with band energies, 3 runs (8 atoms, 147 k-points): from 23 s (bands at 7 k-points) to 36 s (bands at 8 k-points) on 4 vCPUs (AMD EPYC), summing to 87 s.", "Gaussian-process model of a hybrid's correction to the bands, 3 runs: 2 to 3 s each on 4 vCPUs (AMD EPYC), summing to 7 s.", "HSE06+SOC single point with band energies, 2 runs (8 atoms, 32 k-points, light settings): 98 s (bands at 20 k-points) and 3.0 min (bands at 25 k-points) on 16 vCPUs (AMD EPYC).", "BoltzTraP2, band interpolation and Boltzmann transport, 2 runs (8 atoms, 8 bands): 29 s (186 irreducible k-points) and 32 s (218 irreducible k-points) on 4 vCPUs (AMD EPYC).", "BoltzTraP2, band interpolation and search for valleys (8 atoms, 8 bands, 186 irreducible k-points): 12 s on 4 vCPUs (AMD EPYC).", "Together these used 1.7 vCPU-hours."]}}